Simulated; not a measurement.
{"property": "adsorption energy", "adsorbate": "RuO4", "adsorbate_name": "ruthenium tetroxide", "adsorbate_formula": "O4Ru", "surface": "bare θ-TaN(0001), ending in Ta", "series": ["Adsorption of compounds of Ru on bare θ-TaN(0001), ending in Ta, changing the ligands"], "definition": "The energy of the slab with one adsorbate, less those of the relaxed clean slab and the free adsorbate, so that a negative one means binding. It has no zero-point, thermal or spin–orbit term.", "method": "Plane-wave PAW DFT, with a dipole correction and Gaussian smearing of 0.2 eV, extrapolated to none. r²SCAN+rVV10 relaxed the slabs at a cutoff of 570 eV with a shifted 2×2 mesh, and their energies are single points with a shifted 3×3 mesh. rev-vdW-DF2 and vdW-DF2 each relaxed the lowest structure and its references again, with no search of its own (so a looser form may be lower in it) and with the slab scaled to its own lattice, at 510 eV (570 for vdW-DF2). The free adsorbate is in a box, at Γ with 0.01 eV of smearing. The DFT code's cutoffs are the middle of a smooth edge, and its single points have its search for lower electronic states. The slab's runs have no spin, and that with the adsorbate was tested for a magnetic state.", "slab": "The slab was cut from the bulk crystal, with 7 atomic layers, and Ta outermost on both sides. The lowest 3 are held at the bulk's places. Its cell has 48 Ta and 36 N, and one adsorbate on one side, which is 1.12 per nm².", "search": "The learned potential PET-MAD with D3 and another learned potential proposed poses from 208 starts and 48 further moves. DFT took a few steps in 9 trials, and went on to relax 3. The search was for the whole molecule, and didn't look for its reactions, whose products may lie much lower. Starts were put in contact, so a barrier may lie between the gas and a structure here.", "known_errors": "Against 5 measured energies of small molecules on RuO₂, IrO₂ and TiN, r²SCAN+rVV10 failed our check. It missed them by 0.47 eV on average (41% of their mean), mostly binding too strongly. The other methods' errors in the energies were 31% in rev-vdW-DF2, 17% in vdW-DF2 and 36% in RPBE. None of those adsorbates had Ru. Against the RPA on its own structures, on Cu, Ru, Mo and TiN, r²SCAN+rVV10 bound molecules more strongly by 0.42 eV on average (44%, in 38 cases), and atoms and radicals by 0.45 eV (12%, in 17). rev-vdW-DF2 did so by 21% and 13%. In 70 random cases, two searches that were at least as thorough as this one differed by over 0.05 eV in five (by up to 1.2 eV, or about 50%), and in a sixth only one of them found a minimum with the molecule whole. So a lower structure is missed in a few per cent or more. In 25 cases, 1.3 to 2 times the area moved the energy by 0.02 eV on average (1%), and 0.19 at most. On ten metallic faces two more held layers moved CO's and O's energies by 0.06 eV on average (2%), and by 0.13 at most.", "notes": ["θ-TaN has the structure of WC, and isn't the usual hexagonal phase, ε. Barrier films are mostly cubic or amorphous.", "The energies here count from a higher, metastable form."], "doubts": ["Some of these results are doubtful; see the notes after them."], "adsorption_energy_eV": {"r²SCAN+rVV10": -10.16, "rev-vdW-DF2": -9.14, "vdW-DF2": null}, "why_null": {"vdW-DF2": "It didn't keep this form in that functional. It is split into ORu (with no bond to the surface) and 3 × O (bonded to the surface's Ta). Within the adsorbate 3 Ru–O bonds opened."}, "agreement": "The 2 functionals agree on the sign. They span 1.02 eV, or 10% of r²SCAN+rVV10's value.", "lower_product_from_another_start": {"about": "So in r²SCAN+rVV10 the whole adsorbate is at best metastable. The barrier to this wasn't calculated and may be high, and other products may lie lower.", "binding": "It is split into Ru (bonded to the surface's Ta) and 4 × O (bonded to the surface's Ta). Within the adsorbate 4 Ru–O bonds opened.", "energy_from_the_same_zero_eV": {"r²SCAN+rVV10": -20.39, "rev-vdW-DF2": -18.83, "vdW-DF2": -18.24}}, "in_r²SCAN+rVV10": {"geometry": {"about": "A bond here is a distance within 0.4 Å of the sum of two covalent radii, or 0.3 Å with H.", "binding": "3 of its O are each bonded to 3 Ta of the surface.", "bonds_to_the_surface": {"adsorbate O (which had bonds to 1 Ru) to surface Ta (which had 3 N among its neighbours)": {"ang": [2.08, 2.08, 2.08, 2.08, 2.1, 2.1, 2.15, 2.35, 2.35], "bond_index_ICOBI": [0.52, 0.52, 0.56, 0.56, 0.5, 0.5, 0.4, 0.29, 0.29]}}, "height_of_its_lowest_O_over_the_outermost_Ta_ang": 1.1, "its_most_changed_bonds_free_and_adsorbed_ang": {"Ru–O": [[1.682, 2.109], [1.682, 2.106], [1.682, 2.102], [1.682, 1.643]]}, "largest_move_in_the_slab_but_for_H_ang": {"Ta": 0.22}, "shortest_distance_to_its_periodic_images_ang": 7.82}, "parts_of_the_energy_eV": {"straining_the_slab": 0.8, "straining_the_adsorbate": 9.01, "joining_the_two_in_those_shapes": -19.97}, "rVV10's_term_within_the_whole_eV": -0.51, "bader_charges_e": {"net_on_the_adsorbate's_atoms": -3.01, "at_its_closest_bonds_before_and_after": {"adsorbate O (which had bonds to 1 Ru)": [-0.61, -1.25], "surface Ta (which had 3 N among its neighbours)": [0.79, 1.9]}}, "dipole_of_the_free_adsorbate_debye": 0.0, "work_function_clean_and_covered_eV": [5.23, 5.14], "d_band_centre_of_the_clean_site_from_the_fermi_level_eV": {"Ta": 1.42}, "vibrations": {"about": "Harmonic and unscaled. The slab is fixed. Modes against the surface are rough, and those under 100 cm⁻¹ aren't listed.", "free_per_cm": [987, 986, 986, 966, 363, 363, 363, 336, 336], "adsorbed_per_cm": [982, 567, 493, 476, 469, 464, 387, 378, 293, 272, 180, 171, 150], "change_of_zero_point_energy_on_adsorption_eV": -0.02}, "structure": {"about": "In Å, from the slab's nearest atom, with z along the outward normal.", "cell_ang": [[10.15, 0.0, 0.0], [-5.075, 8.79, 0.0], [0.0, 0.0, 26.0]], "adsorbate": ["Ru -0.21 0.37 2.79", "O -0.89 1.55 1.19", "O 1.43 0.38 1.46", "O -0.25 0.46 4.43", "O -1.03 -1.04 1.47"], "nearest_atoms_of_the_slab": ["Ta 0.00 0.00 0.00", "Ta 2.48 1.60 0.14", "Ta -2.61 -1.34 0.14", "Ta -0.15 3.21 0.13", "Ta -2.69 1.75 0.13", "Ta 2.46 -1.24 0.10", "Ta -0.15 -2.75 0.10", "N 0.75 1.63 -1.35", "N -1.78 0.17 -1.35", "N -1.81 3.14 -1.37", "N 3.31 0.18 -1.38", "N -1.81 -2.77 -1.38", "N 0.77 -1.33 -1.44", "Ta -2.67 4.64 0.06", "Ta 5.05 0.20 0.07", "Ta -2.69 -4.27 0.07"]}}, "as_the_other_functionals_relaxed_it": {"rev-vdW-DF2": {"lattice_longer_by_percent": 0.3, "bond_from_its_O_to_Ta_ang": 2.13}}, "orbital_levels_from_the_vacuum_eV": {"about": "An empty level within 1.2 eV of the vacuum is left out.", "r²SCAN+rVV10": {"free_adsorbate": {"highest_filled": -9.23, "lowest_empty": -5.73}}}, "notes_on_the_results": {"doubts": ["It counts as whole, but has 3 Ru–O bonds stretched by over 18%, and so has gone part of the way to a reaction."]}, "runs_below": "They are those on the slab with its adsorbate, and any that ran out of memory. The references' had like inputs, and are left out with their warnings. The first steps were stopped after six on purpose, which the DFT code can call a failure.", "run_times": ["relaxations with a learned potential, and not DFT (89 atoms): 32 s on one shared H100.", "search for poses with the learned potential PET-MAD-S 1.6.0 and D3 (89 atoms): 753 s on 16 vCPUs (AMD EPYC).", "r²SCAN+rVV10 first steps from several poses in the DFT code, 3 runs (89 atoms): 396 to 949 s each on 8 vCPUs (AMD EPYC, Intel Xeon).", "r²SCAN+rVV10 relaxation, 3 runs (89 atoms): 140 to 2,002 s each on 8 vCPUs (AMD EPYC, Intel Xeon).", "r²SCAN+rVV10 forces at displaced structures, for vibrations, in the DFT code (89 atoms): 2,306 s on 8 vCPUs (Intel Xeon).", "r²SCAN+rVV10 single point (89 atoms): 4,910 s on 16 vCPUs (AMD EPYC).", "r²SCAN+rVV10 single point (89 atoms): 763 s on 8 vCPUs (Intel Xeon).", "run in the DFT code that needed more memory: 405 s on 8 vCPUs (AMD EPYC).", "rev-vdW-DF2 relaxation, 2 runs (89 atoms): 140 to 682 s each on 8 vCPUs (AMD EPYC, Intel Xeon).", "rev-vdW-DF2 single point, 2 runs (89 atoms): 233 to 363 s each on 8 vCPUs (Intel Xeon).", "vdW-DF2 relaxation, 2 runs (89 atoms): 165 to 252 s each on 8 vCPUs (AMD EPYC).", "vdW-DF2 single point, 2 runs (89 atoms): 178 to 203 s each on 8 vCPUs (AMD EPYC)."]}